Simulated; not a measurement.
{"formula": "CsLaCdTe3", "space_group": "Cmcm", "property": "orbital make-up of the electronic states", "method": {"name": "r²SCAN+rVV10, with Löwdin's projections of the states", "program": "our DFT code", "known_error": "In our tests on 61 crystals, our DFT code and VASP agreed within 0.05 eV on a centre and 1 point on a share nine times in ten, but another choice of orbitals often changes a share by 10 to 60% of itself, and typically moves a centre by 0.1 eV, or by 0.3 for an early metal's d and 0.7 for a metal's p."}, "notes": ["Our DFT code projects the states on free atoms' orbitals, made orthogonal by Löwdin's method, and our own script averages over energy, so counts and shares are approximate.", "A shell's centre is the mean energy of the middle 80% of its filled states, over all its element's atoms, and its marks are the means around their 10% and 90% points. Its count includes its share of the bonds, so a formally empty shell has one too.", "In our tests against measurement (in arXiv:1505.05245 and arXiv:2007.11150), r²SCAN put the d states of Zn and Cd 1.6 to 3.2 eV too high.", "Energies are from the valence-band top, and states are counted down to −12 eV, or −17 for Cs 5p, La 5d, Cd 4d, Te 5s and Te 5p. A shell may have gaps between its marks, so its centre is a mean and needn't be a level. Weight in a distant band can pull a mark far out, and the centre too.", "The shares of the highest filled and the lowest empty state are means over any states that are degenerate with them. Those within 0.3 eV can differ, since a flatter band nearby can outweigh that state.", "The rest of the states lies in shells that aren't named, such as most elements' outer s, or in no orbital, as between the atoms. Most metals' empty p shells aren't projected on, so their neighbours' counts and shares take in part of that weight.", "The empty d shell of Cs isn't projected on, so the other atoms' shares take in part of that weight.", "The d shell of La is wide enough to take in part of the neighbours' states, so its weight in the filled states can be too high.", "The f shell of La is empty in the free atom, so its count is mixed in from other states, and its weight in the filled states depends much on the projection.", "r²SCAN puts the empty f levels of La too low, so their share of the lowest empty states can be too high.", "These states are calculated without spin–orbit coupling, which would split Cs 5p and Te 5p.", "The remaining notes are on the crystal's structure and ground state.", "The gap in r²SCAN+rVV10 is typically 20 to 30% too narrow, by our tests.", "With spin–orbit coupling a gap in r²SCAN+rVV10 is usually too narrow, so it needn't be nearer the real one than the gap without."], "values": {"filled_shells": {"Cs 5p": {"electrons_per_atom": 6.0, "centre_eV": -8.18, "lower_mark_eV": -8.4, "upper_mark_eV": -8.0}, "La 5d": {"electrons_per_atom": 1.9, "centre_eV": null, "lower_mark_eV": null, "upper_mark_eV": -1.0}, "La 4f": {"electrons_per_atom": 0.2, "centre_eV": -0.77, "lower_mark_eV": -3.0, "upper_mark_eV": -0.2}, "Cd 4d": {"electrons_per_atom": 10.0, "centre_eV": -8.28, "lower_mark_eV": -8.8, "upper_mark_eV": -8.0}, "Te 5s": {"electrons_per_atom": 1.8, "centre_eV": -10.07, "lower_mark_eV": -10.7, "upper_mark_eV": -7.8}, "Te 5p": {"electrons_per_atom": 4.8, "centre_eV": -1.41, "lower_mark_eV": -3.1, "upper_mark_eV": -0.5}}, "shares_within_0.3_eV_of_the_valence_band_top_percent": {"Te 5p": 90, "La 4f": 5, "La 5d": 2, "Cd 4d": 1, "the rest": 3}, "shares_within_0.3_eV_of_the_conduction_band_bottom_percent": {"La 5d": 58, "Te 5p": 11, "La 4f": 7, "Te 5s": 1, "the rest": 23}, "shares_of_the_highest_filled_state_percent": {"Te 5p": 90, "La 4f": 7, "Cd 4d": 1, "the rest": 2}, "shares_of_the_lowest_empty_state_percent": {"La 5d": 70, "Te 5p": 7, "the rest": 23}}, "structure": {"cell": {"a": 4.661, "b": 16.607, "c": 12.196}, "sites": [["Cs", "4c", 0, 0.2535, 0.25], ["La", "4a", 0, 0, 0], ["Cd", "4c", 0, 0.5397, 0.25], ["Te", "4c", 0, 0.9351, 0.25], ["Te", "8f", 0, 0.3706, 0.5549]], "relaxed_in": "r²SCAN+rVV10", "starting_structure": "a measured one from the Crystallography Open Database"}, "ground_state": {"method": "r²SCAN+rVV10", "program": "our DFT code", "energy_above_hull_meV_per_atom": 0, "magnetic_order": "none"}, "notes_on_the_results": {"notes": ["Part of La 5d lies far down, among the s bands, which pull its lower mark down to −8.8 eV, and can pull its centre too, which comes out at −2.30 eV, so neither is given as a value.", "The highest energy at which Cs 5p holds most of the states is −8.03 eV, with no empty range between that and the next filled states."]}, "run_times": {"this_property": ["Our DFT code, r²SCAN+rVV10 single point with density of states (12 atoms, 108 k-points, 845-point k-mesh for the density of states): 70 s on 16 vCPUs (Intel Xeon)."]}}